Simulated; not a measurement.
{"material": "amorphous Ag₂₄As₂₄Se₅₂", "family": "selector and phase-change alloys", "design": {"base": "Se", "second": "As", "second_percent": 24, "third": "Ag", "third_percent": 24, "fourth": null, "fourth_percent": 0}, "nominal_atomic_percent": {"Ag": 24.0, "As": 24.0, "Se": 52.0}, "method": "One cell of this glass, which learned potentials quenched from the melt and DFT then relaxed. One cell's values scatter about the glass's. The melts were cooled under a load, which was chosen to bring six trial glasses near their measured densities. So fast a quench leaves more disorder than a real glass has, and the composition may really crystallise or unmix. VASP then calculated the cells in r²SCAN+rVV10 at one k-point, without spin. A cell counts as relaxed if no force is over 0.15 eV/Å. A learned potential proposes how the ions follow a strain or a field, and directions in which it slides are pinned. That can leave one cell's modulus a fifth too high. The moduli are Voigt's averages, an upper bound. Neighbours are counted within 0.4 Å of the sum of their covalent radii but not across four-membered rings, and their means are over the atoms. The mean bond length averages each kind of bond's median. The formation energy is from the elements' crystals and molecules, whose runs had their own cutoff and k-meshes, with no correction. The electrons' responses are plain r²SCAN's. The spectrum is of independent electrons on a finer mesh, with the empty bands raised by HSE06's shift. Tauc's line is fitted where α is 100,000 to 400,000 per cm. The index is at 1550 nm, from that spectrum alone. The index leaves out the defects' absorption, below the Tauc gap or under 0.25 eV in r²SCAN. A nearly gapless cell's index can be a fifth from the others'.", "check_against_measurements": {"summary": "Against measurements on chalcogenide films and glasses, this method's mean error, and its root-mean-square error in a change, were: density 3% low and 4% (32 cases, and 1 with no value); Young's modulus 14% low and 20% (32 cases); index 7% high and 11% (18 cases); dielectric constant κ 4% high and 24% (8 cases, and 2 with no value); Tauc gap 22% low and 29% (27 cases). Over amorphous materials of all sorts, they were 1% high and 2% for 50 bond lengths, and 1% high and 13% for 53 coordination numbers. Between like materials the Tauc gap did no better than predicting no change. There were too few cases to judge dielectric constant κ. No formation energy or thermal conductivity was compared.", "properties": {"density": {"bar": "met", "least_change_taken_as_resolved": "10%"}, "Young's modulus": {"bar": "missed, with an error in a change of 20%, against a bar of 13% and 44% for predicting no change", "least_change_taken_as_resolved": "22%"}, "refractive index": {"bar": "missed, with an error in a change of 11%, against a bar of 3.5% and 22% for predicting no change", "least_change_taken_as_resolved": "13%"}, "mean bond length": {"bar": "missed, with an error in a change of 2.7% among films, against a bar of 2% and 22% for predicting no change", "least_change_taken_as_resolved": "4%"}, "mean coordination number": {"bar": "missed, with an error in a change of 13% (15% among films), against a bar of 10% and 69% for predicting no change", "least_change_taken_as_resolved": "17%"}}, "failed": {"Tauc gap, between like materials": "an error in a change of 29%, against a bar of 9% and 24% for predicting no change"}}, "atoms_in_the_cell": {"Ag": 24, "As": 24, "Se": 52}, "density_g_per_cm3": 5.791, "youngs_modulus_gpa": 25.533, "mean_coordination": 3.6, "mean_bond_length_angstrom": 2.617, "formation_energy_ev_per_atom": -0.039, "refractive_index": 3.784, "tauc_gap_ev": 0.835, "bulk_modulus_gpa": 26.912, "shear_modulus_gpa": 9.514, "hse06_gap_between_levels_at_gamma_ev": 0.285, "failures": ["It gave no response to a field. Its gap in r²SCAN is under 0.25 eV, which is too narrow for a finite field."], "structure_from_the_learned_potential": {"cubic_cell_side_angstrom": 13.362, "positions_angstrom": {"Ag": [[11.335, 11.36, 6.637], [5.305, 1.022, 5.795], [0.608, 6.645, 2.308], [8.87, 3.085, 4.494], [10.843, 4.122, 6.853], [3.202, 6.306, 9.735], [13.179, 3.3, 4.149], [3.364, 0.397, 10.168], [4.35, 2.548, 12.746], [11.819, 9.998, 9.939], [2.038, 10.53, 4.657], [1.336, 2.319, 9.418], [4.259, 5.811, 12.414], [1.335, 0.856, 4.155], [10.966, 4.771, 13.32], [5.862, 0.254, 8.694], [1.741, 11.268, 12.006], [4.941, 3.493, 9.115], [9.92, 10.761, 11.951], [6.495, 8.802, 1.433], [10.968, 1.097, 12.03], [7.892, 11.517, 8.683], [1.351, 13.22, 8.007], [8.608, 6.34, 9.202]], "As": [[0.744, 1.514, 13.032], [12.471, 11.807, 0.978], [1.681, 3.649, 0.613], [6.152, 9.178, 6.012], [10.001, 0.007, 3.293], [3.581, 10.07, 8.428], [6.548, 12.139, 3.497], [12.613, 6.271, 9.853], [6.147, 8.712, 10.278], [13.085, 5.622, 6.477], [7.26, 3.392, 7.917], [3.836, 8.854, 1.011], [7.947, 3.849, 12.021], [10.946, 0.967, 8.789], [1.507, 7.438, 12.235], [8.519, 9.684, 5.156], [3.448, 13.092, 2.128], [8.005, 5.102, 2.128], [7.252, 13.256, 12.144], [8.93, 7.233, 12.113], [5.256, 6.658, 6.772], [13.182, 8.127, 6.518], [4.574, 6.662, 4.294], [12.459, 7.847, 4.135]], "Se": [[8.163, 10.47, 2.856], [0.345, 1.857, 6.324], [5.902, 6.356, 10.38], [0.929, 5.06, 8.497], [7.755, 0.811, 2.924], [9.248, 3.906, 9.106], [12.644, 12.043, 11.981], [6.826, 6.953, 3.314], [3.446, 1.336, 7.83], [11.369, 9.881, 3.538], [7.691, 1.242, 7.025], [7.446, 9.166, 12.387], [13.007, 4.275, 1.708], [12.375, 12.414, 8.763], [10.986, 8.423, 12.084], [2.762, 0.26, 12.596], [9.516, 6.358, 6.359], [10.795, 2.243, 3.121], [4.587, 1.92, 1.981], [7.476, 4.758, 5.784], [10.566, 6.386, 4.156], [1.393, 5.478, 4.825], [0.648, 8.28, 10.112], [1.803, 9.98, 1.836], [5.388, 11.137, 7.101], [11.349, 1.626, 6.442], [0.121, 8.69, 0.599], [5.098, 3.638, 5.065], [6.368, 4.61, 0.465], [3.292, 9.227, 12.007], [9.483, 6.779, 1.097], [3.538, 12.854, 4.51], [4.465, 9.131, 4.217], [3.208, 6.6, 1.315], [2.713, 3.116, 2.783], [3.249, 7.803, 7.5], [9.079, 12.799, 10.682], [9.393, 2.703, 0.107], [13.094, 5.258, 11.923], [12.839, 11.492, 4.446], [8.772, 11.814, 6.128], [5.629, 12.074, 10.872], [8.015, 8.774, 8.779], [6.499, 2.061, 11.183], [1.651, 10.732, 7.311], [5.434, 11.937, 1.362], [11.203, 8.773, 7.576], [3.893, 4.546, 6.85], [12.195, 2.471, 10.115], [3.056, 3.897, 10.891], [0.115, 0.544, 1.767], [10.212, 12.651, 0.922]]}}, "structure_relaxed_by_dft": {"cubic_cell_side_angstrom": 13.455, "positions_angstrom": {"Ag": [[11.652, 11.257, 6.718], [5.533, 1.054, 5.767], [0.319, 6.765, 1.94], [9.152, 3.332, 4.502], [10.862, 4.205, 6.898], [3.309, 6.193, 9.61], [13.158, 3.296, 4.296], [3.317, 0.951, 10.335], [4.361, 2.669, 12.899], [11.932, 10.064, 9.907], [2.19, 10.735, 4.655], [1.204, 2.416, 9.031], [4.245, 5.741, 12.489], [1.499, 1.057, 4.255], [11.095, 4.674, 0.022], [5.821, 0.198, 8.797], [1.674, 11.565, 11.991], [4.859, 3.411, 8.974], [10.05, 10.726, 11.956], [6.423, 8.871, 1.518], [10.814, 0.966, 11.915], [7.898, 11.58, 8.507], [1.448, 13.154, 8.407], [8.751, 6.401, 9.364]], "As": [[0.629, 1.592, 13.293], [12.429, 11.95, 1.028], [1.644, 3.662, 0.767], [6.301, 9.197, 5.938], [10.001, 13.433, 3.314], [3.723, 10.049, 8.427], [6.567, 12.105, 3.514], [12.638, 6.22, 10.026], [6.189, 8.843, 10.505], [13.226, 5.581, 6.674], [7.349, 3.429, 8.08], [3.773, 9.037, 0.844], [7.952, 3.886, 12.063], [10.967, 0.943, 8.861], [1.435, 7.604, 12.288], [8.748, 9.757, 5.111], [3.569, 13.3, 2.127], [8.088, 5.098, 2.181], [7.211, 13.272, 12.149], [8.987, 7.158, 12.316], [5.38, 6.693, 6.722], [13.254, 8.088, 6.624], [4.734, 6.661, 4.25], [12.578, 7.75, 4.187]], "Se": [[8.245, 10.529, 2.82], [0.302, 1.776, 6.435], [5.802, 6.479, 10.48], [1.036, 5.105, 8.71], [7.747, 0.801, 3.214], [9.364, 3.929, 9.252], [12.608, 12.171, 12.097], [6.991, 7.018, 3.316], [3.473, 1.176, 7.788], [11.52, 9.865, 3.606], [7.732, 1.24, 7.26], [7.521, 9.122, 12.615], [13.079, 4.32, 1.88], [12.452, 12.46, 8.867], [11.035, 8.328, 12.005], [2.688, 0.423, 12.714], [9.512, 6.592, 6.661], [10.843, 2.213, 3.052], [4.682, 2.069, 2.003], [7.7, 4.775, 5.964], [10.566, 6.441, 4.323], [1.321, 5.507, 4.963], [0.537, 8.309, 10.085], [1.784, 10.099, 1.811], [5.563, 11.154, 7.089], [11.361, 1.646, 6.478], [0.016, 8.883, 0.495], [5.233, 3.627, 5.011], [6.474, 4.825, 0.45], [3.124, 9.436, 11.936], [9.687, 6.732, 1.212], [3.661, 13.05, 4.534], [4.546, 9.167, 4.208], [3.12, 6.783, 1.147], [2.788, 3.184, 2.92], [3.337, 7.826, 7.437], [8.996, 12.663, 10.657], [9.447, 2.686, 13.429], [13.205, 5.293, 12.079], [12.97, 11.523, 4.471], [9.079, 11.839, 6.139], [5.384, 12.283, 11.003], [8.05, 8.803, 9.014], [6.498, 2.063, 11.288], [1.788, 10.777, 7.332], [5.522, 12.08, 1.346], [11.198, 8.705, 7.583], [3.95, 4.513, 6.747], [12.291, 2.424, 10.153], [3.162, 3.847, 10.901], [0.181, 0.464, 1.89], [10.178, 12.814, 0.897]]}}, "run_times": ["melt and quench on the learned potential PET-MAD-S 1.6 (with VASP's single points, to correct its pressure), 6 runs (100 atoms): 2,736 to 6,754 s each on 4 vCPUs (AMD EPYC, Intel Xeon).", "r²SCAN+rVV10 relaxation in VASP, 6 runs (100 atoms): 852 to 2,323 s each on 16 vCPUs (AMD EPYC).", "a step, with no result, 4 runs: 130 to 178 s each on 16 vCPUs (AMD EPYC).", "r²SCAN+rVV10 elastic constants in VASP, 6 runs (100 atoms): 1,425 to 4,465 s each on 16 vCPUs (AMD EPYC).", "HSE06 levels in VASP, 4 runs (100 atoms): 399 to 443 s each on 16 vCPUs (AMD EPYC).", "r²SCAN optical spectrum in VASP, 4 runs (100 atoms): 814 to 999 s each on 16 vCPUs (AMD EPYC)."]}